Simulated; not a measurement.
{"formula": "TiAl2", "space_group": "I4_1/amd", "property": "shifts of the vibrations at Γ with pressure", "method": {"name": "harmonic modes at Γ, from force constants by perturbation theory in r²SCAN, in cells with 2% less and more volume, with the shape and atoms relaxed", "program": "The DFT code, with our own scripts for the modes and their slopes", "known_error": "In our only test on a metal, Sb, the slope was nearly twice the measured one, while in 14 insulators without moments, half of 62 measured slopes, all under 10 cm⁻¹ per GPa, were met within 0.4."}, "notes": ["A Grüneisen parameter is −d ln ν/d ln V, and a slope is that times the frequency over the bulk modulus, both at zero pressure and 0 K.", "In our tests, two codes' Grüneisen parameters differed by up to 0.15 for lines above 170 cm⁻¹, and mostly by up to 0.4 for those from 90 to 150, and none under 90 was compared. For a line near 90 cm⁻¹ that pressure softens fast, they were −5.9 and −4.4.", "In our tests on 20 non-magnetic metals in r²SCAN, 1.5 times the k-points along each axis changed the highest line's Grüneisen parameter by 3% or less in 18, and by 10 and 14% in the other two.", "The k-points can move a metal's low modes far: in our tests a denser mesh raised one by half in one metal, and made a large imaginary one real in another."], "caution": "Some of these results are doubtful; see the notes after them.", "values": {"highest_mode_slope_cm-1_per_GPa": 4.8, "highest_mode_gruneisen_parameter": 1.52, "least_gruneisen_parameter_of_modes_from_50_cm-1": 1.29, "modes": [{"frequency_cm-1": 133, "symmetry": "Eg", "allowed_in": "Raman", "gruneisen_parameter": 1.4, "slope_cm-1_per_GPa": 1.6, "kinetic_energy_and_motion": "Al 63%, Ti 37%"}, {"frequency_cm-1": 141, "symmetry": "Eu", "allowed_in": "infrared", "gruneisen_parameter": 1.5, "slope_cm-1_per_GPa": 1.8, "kinetic_energy_and_motion": "Ti 58%, Al 42%"}, {"frequency_cm-1": 192, "symmetry": "B1g", "allowed_in": "Raman", "gruneisen_parameter": 1.59, "slope_cm-1_per_GPa": 2.6, "kinetic_energy_and_motion": "Ti 55%, Al 45%"}, {"frequency_cm-1": 194, "symmetry": "B2u", "allowed_in": "neither Raman nor infrared", "gruneisen_parameter": 1.48, "slope_cm-1_per_GPa": 2.5, "kinetic_energy_and_motion": "Ti 60%, Al 40%"}, {"frequency_cm-1": 232, "symmetry": "Eg", "allowed_in": "Raman", "gruneisen_parameter": 1.39, "slope_cm-1_per_GPa": 2.8, "kinetic_energy_and_motion": "Ti 64%, Al 36%"}, {"frequency_cm-1": 247, "symmetry": "Eu", "allowed_in": "infrared", "gruneisen_parameter": 1.48, "slope_cm-1_per_GPa": 3.1, "kinetic_energy_and_motion": "Al 89%"}, {"frequency_cm-1": 258, "symmetry": "A1g", "allowed_in": "Raman", "gruneisen_parameter": 1.39, "slope_cm-1_per_GPa": 3.0, "kinetic_energy_and_motion": "Ti 81%, Al 19%"}, {"frequency_cm-1": 269, "symmetry": "B2u", "allowed_in": "neither Raman nor infrared", "gruneisen_parameter": 1.39, "slope_cm-1_per_GPa": 3.2, "kinetic_energy_and_motion": "Al 61%, Ti 39%"}, {"frequency_cm-1": 269, "symmetry": "A2u", "allowed_in": "infrared", "gruneisen_parameter": 1.46, "slope_cm-1_per_GPa": 3.4, "kinetic_energy_and_motion": "Al 72%, Ti 28%"}, {"frequency_cm-1": 275, "symmetry": "Eg", "allowed_in": "Raman", "gruneisen_parameter": 1.44, "slope_cm-1_per_GPa": 3.4, "kinetic_energy_and_motion": "Al 70%, Ti 30%"}, {"frequency_cm-1": 281, "symmetry": "B1g", "allowed_in": "Raman", "gruneisen_parameter": 1.29, "slope_cm-1_per_GPa": 3.1, "kinetic_energy_and_motion": "Al 83%, Ti 17%"}, {"frequency_cm-1": 299, "symmetry": "Eu", "allowed_in": "infrared", "gruneisen_parameter": 1.51, "slope_cm-1_per_GPa": 3.9, "kinetic_energy_and_motion": "Al 71%, Ti 29%"}, {"frequency_cm-1": 299, "symmetry": "A1g", "allowed_in": "Raman", "gruneisen_parameter": 1.39, "slope_cm-1_per_GPa": 3.5, "kinetic_energy_and_motion": "Al 100%"}, {"frequency_cm-1": 300, "symmetry": "B2u", "allowed_in": "neither Raman nor infrared", "gruneisen_parameter": 1.35, "slope_cm-1_per_GPa": 3.5, "kinetic_energy_and_motion": "Al 99%"}, {"frequency_cm-1": 311, "symmetry": "Eg", "allowed_in": "Raman", "gruneisen_parameter": 1.45, "slope_cm-1_per_GPa": 3.8, "kinetic_energy_and_motion": "Al 79%, Ti 21%"}, {"frequency_cm-1": 314, "symmetry": "A1g", "allowed_in": "Raman", "gruneisen_parameter": 1.54, "slope_cm-1_per_GPa": 4.1, "kinetic_energy_and_motion": "Al 81%, Ti 19%"}, {"frequency_cm-1": 332, "symmetry": "Eu", "allowed_in": "infrared", "gruneisen_parameter": 1.55, "slope_cm-1_per_GPa": 4.4, "kinetic_energy_and_motion": "Al 65%, Ti 35%"}, {"frequency_cm-1": 337, "symmetry": "A2u", "allowed_in": "infrared", "gruneisen_parameter": 1.54, "slope_cm-1_per_GPa": 4.4, "kinetic_energy_and_motion": "Al 75%, Ti 25%"}, {"frequency_cm-1": 340, "symmetry": "Eg", "allowed_in": "Raman", "gruneisen_parameter": 1.52, "slope_cm-1_per_GPa": 4.4, "kinetic_energy_and_motion": "Al 77%, Ti 23%"}, {"frequency_cm-1": 354, "symmetry": "B1g", "allowed_in": "Raman", "gruneisen_parameter": 1.66, "slope_cm-1_per_GPa": 5.0, "kinetic_energy_and_motion": "Al 72%, Ti 28%"}, {"frequency_cm-1": 368, "symmetry": "Eu", "allowed_in": "infrared", "gruneisen_parameter": 1.55, "slope_cm-1_per_GPa": 4.9, "kinetic_energy_and_motion": "Al 80%, Ti 20%"}, {"frequency_cm-1": 371, "symmetry": "Eg", "allowed_in": "Raman", "gruneisen_parameter": 1.52, "slope_cm-1_per_GPa": 4.8, "kinetic_energy_and_motion": "Al 76%, Ti 24%"}], "bulk_modulus_GPa": 118, "percent_change_of_axes_for_1_percent_of_volume": {"a": 0.34, "c": 0.32}}, "structure": {"origin_choice": 2, "cell": {"a": 3.95, "c": 24.167}, "sites": [["Ti", "8e", 0, 0.25, 0.2971], ["Al", "8e", 0, 0.25, 0.125], ["Al", "8e", 0, 0.25, 0.7887]], "relaxed_in": "r²SCAN", "starting_structure": "a calculated one from the Materials Project"}, "ground_state": {"method": "r²SCAN", "program": "dft", "energy_above_hull_meV_per_atom": 0, "magnetic_order": "none"}, "notes_on_the_results": {"notes": ["If it's really a metal, free electrons largely hide the infrared lines.", "A separate calculation of its harmonic spectrum, by frozen waves, found no imaginary mode at its own wavevectors."]}, "run_times": {"this_property": ["r²SCAN relaxation in a fixed cell, 5 runs (12 atoms, 484 k-points): from 6 s to 14 s (both of those: 1 step) on 16 vCPUs, summing to 52 s.", "r²SCAN DFPT Γ-point phonons with their ground state, 3 runs (12 atoms, 484 k-points): 13 to 18 min each on 16 vCPUs, summing to 48 min.", "Together these used 13 vCPU-hours."]}}